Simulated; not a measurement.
{"material": "amorphous Ge₀.₉Ta₀.₁O₁.₇₆N₀.₂ on GaN", "family": "amorphous insulators on GaN and silicon carbide", "design": {"channel": "GaN", "host": "Ge", "guest": "Ta", "share": 0.1, "nitrogen": 0.1}, "what": "one periodic stack of amorphous Ge₀.₉Ta₀.₁O₁.₇₆N₀.₂ and GaN(0001), with two interfaces", "formula": "Ga120Ta4Ge36H18N128O79", "method": "Quenched from the melt with the learned potential PET-MAD, and partly relaxed in r²SCAN with the channel's inner planes held. The barriers use this stack's line-up, HSE06 edges for the channel, and dielectric-dependent PBE0 edges for the vibrating glass. The channel is two mirrored halves, whose backs are capped with hydrogen and face each other across a gap.", "check_against_measurements": {"summary": "Barriers for holes were compared with 18 photoemission values from three groups, mostly of simple oxides on GaN. A change of insulator within one group's values was 0.63 eV off, against 1.03 eV for predicting no change, but among the metal oxides alone it was hardly better than predicting no change. Barriers for electrons failed the same check (1.6 eV off, no better than no change), and oxynitrides, the interface's own dipole and the other properties are unchecked.", "properties": {"barrier for holes": {"bar": "missed, with an error in a change of 0.63 eV, where 0.5 was allowed and predicting no change gives 1.03", "least_change_taken_as_resolved": "0.65 eV"}}, "failed": {"barrier for electrons": "an error in a change of 1.63 eV, against a bar of 0.50 and 1.60 for predicting no change"}}, "caveats": ["By our own rule, a cell is partly crystallised if its cations' strongest Bragg peak is over half a perfect crystal's. Glassy ones have 0.15 to 0.4 of it, and some lie between.", "The hybrid's gaps of these glasses can miss those of real films by about 2 eV either way. Silica's is 9.9 eV against a measured 8.9 (Afanas'ev and Stesmans, 2000), and MgO's barriers on GaN are 2.3 eV for holes and 0.1 for electrons, against a measured 1.2 and 2.8 (Supardan and colleagues, 2019)."], "caution": "Some of these results are doubtful; see the notes after them.", "quench_ps": 14.4, "partly_crystallised": false, "strongest_bragg_peak_of_the_cations": 0.192, "barriers_ev": {"electrons": 1.005, "holes": 1.595}, "r2scan_gap_at_one_k_point_ev": 2.316, "largest_force_left_ev_angstrom": 0.042, "structure_from_learned_potential": {"lattice_angstrom": [[9.567, 5.524, 0.0], [-9.567, 5.524, 0.0], [0.0, 0.0, 47.368]], "sites_fractional": [["Ga", 0.0076, 0.5043, 0.5941], ["Ga", 0.1617, 0.8353, 0.5936], ["Ga", 0.0015, 0.0084, 0.5924], ["Ga", 0.1779, 0.3416, 0.5941], ["Ga", 0.337, 0.6708, 0.5916], ["Ga", 0.3403, 0.1675, 0.594], ["Ga", 0.5028, 0.5016, 0.5903], ["Ga", 0.6673, 0.8373, 0.5924], ["Ga", 0.4947, 0.9954, 0.5919], ["Ga", 0.6716, 0.338, 0.5902], ["Ga", 0.8382, 0.6723, 0.5905], ["Ga", 0.8328, 0.1703, 0.5894], ["N", 0.1698, 0.6725, 0.5795], ["N", 0.3294, 0.9977, 0.5789], ["N", 0.1741, 0.1717, 0.5803], ["N", 0.3388, 0.5054, 0.5777], ["N", 0.5024, 0.8358, 0.5777], ["N", 0.5031, 0.3358, 0.5782], ["N", 0.6696, 0.6704, 0.579], ["N", 0.8334, 0.0034, 0.5778], ["N", 0.6623, 0.1659, 0.5784], ["N", 0.8432, 0.5073, 0.578], ["N", 0.9996, 0.8403, 0.5785], ["N", 0.0058, 0.3363, 0.5798], ["Ga", 0.1669, 0.6677, 0.5381], ["Ga", 0.3324, 0.9996, 0.5379], ["Ga", 0.1683, 0.1678, 0.5386], ["Ga", 0.3338, 0.5005, 0.5372], ["Ga", 0.5001, 0.8334, 0.5372], ["Ga", 0.4997, 0.333, 0.5373], ["Ga", 0.6672, 0.6677, 0.5374], ["Ga", 0.8333, 0.9998, 0.5371], ["Ga", 0.6653, 0.1658, 0.5371], ["Ga", 0.8355, 0.5013, 0.5372], ["Ga", 0.0007, 0.8348, 0.5374], ["Ga", 0.0021, 0.3348, 0.538], ["N", 0.0, 0.5, 0.524], ["N", 0.1667, 0.8333, 0.524], ["N", 0.0, 0.0, 0.524], ["N", 0.1667, 0.3333, 0.524], ["N", 0.3333, 0.6667, 0.524], ["N", 0.3333, 0.1667, 0.524], ["N", 0.5, 0.5, 0.524], ["N", 0.6667, 0.8333, 0.524], ["N", 0.5, 0.0, 0.524], ["N", 0.6667, 0.3333, 0.524], ["N", 0.8333, 0.6667, 0.524], ["N", 0.8333, 0.1667, 0.524], ["Ga", 0.0, 0.5, 0.4827], ["Ga", 0.1667, 0.8333, 0.4827], ["Ga", 0.0, 0.0, 0.4827], ["Ga", 0.1667, 0.3333, 0.4827], ["Ga", 0.3333, 0.6667, 0.4827], ["Ga", 0.3333, 0.1667, 0.4827], ["Ga", 0.5, 0.5, 0.4827], ["Ga", 0.6667, 0.8333, 0.4827], ["Ga", 0.5, 0.0, 0.4827], ["Ga", 0.6667, 0.3333, 0.4827], ["Ga", 0.8333, 0.6667, 0.4827], ["Ga", 0.8333, 0.1667, 0.4827], ["N", 0.1667, 0.6667, 0.4692], ["N", 0.3333, 1.0, 0.4692], ["N", 0.1667, 0.1667, 0.4692], ["N", 0.3333, 0.5, 0.4692], ["N", 0.5, 0.8333, 0.4692], ["N", 0.5, 0.3333, 0.4692], ["N", 0.6667, 0.6667, 0.4692], ["N", 0.8333, 1.0, 0.4692], ["N", 0.6667, 0.1667, 0.4692], ["N", 0.8333, 0.5, 0.4692], ["N", 0.0, 0.8333, 0.4692], ["N", 1.0, 0.3333, 0.4692], ["Ga", 0.1667, 0.6667, 0.4278], ["Ga", 0.3333, 1.0, 0.4278], ["Ga", 0.1667, 0.1667, 0.4278], ["Ga", 0.3333, 0.5, 0.4278], ["Ga", 0.5, 0.8333, 0.4278], ["Ga", 0.5, 0.3333, 0.4278], ["Ga", 0.6667, 0.6667, 0.4278], ["Ga", 0.8333, 1.0, 0.4278], ["Ga", 0.6667, 0.1667, 0.4278], ["Ga", 0.8333, 0.5, 0.4278], ["Ga", 0.0, 0.8333, 0.4278], ["Ga", 1.0, 0.3333, 0.4278], ["N", 0.0, 0.5, 0.4143], ["N", 0.1667, 0.8333, 0.4143], ["N", 0.0, 0.0, 0.4143], ["N", 0.1667, 0.3333, 0.4143], ["N", 0.3333, 0.6667, 0.4143], ["N", 0.3333, 0.1667, 0.4143], ["N", 0.5, 0.5, 0.4143], ["N", 0.6667, 0.8333, 0.4143], ["N", 0.5, 0.0, 0.4143], ["N", 0.6667, 0.3333, 0.4143], ["N", 0.8333, 0.6667, 0.4143], ["N", 0.8333, 0.1667, 0.4143], ["Ga", 0.0, 0.5, 0.373], ["Ga", 0.1667, 0.8333, 0.373], ["Ga", 0.0, 0.0, 0.373], ["Ga", 0.1667, 0.3333, 0.373], ["Ga", 0.3333, 0.6667, 0.373], ["Ga", 0.3333, 0.1667, 0.373], ["Ga", 0.5, 0.5, 0.373], ["Ga", 0.6667, 0.8333, 0.373], ["Ga", 0.5, 0.0, 0.373], ["Ga", 0.6667, 0.3333, 0.373], ["Ga", 0.8333, 0.6667, 0.373], ["Ga", 0.8333, 0.1667, 0.373], ["N", 0.1667, 0.6667, 0.3595], ["N", 0.3333, 1.0, 0.3595], ["N", 0.1667, 0.1667, 0.3595], ["N", 0.3333, 0.5, 0.3595], ["N", 0.5, 0.8333, 0.3595], ["N", 0.5, 0.3333, 0.3595], ["N", 0.6667, 0.6667, 0.3595], ["N", 0.8333, 1.0, 0.3595], ["N", 0.6667, 0.1667, 0.3595], ["N", 0.8333, 0.5, 0.3595], ["N", 0.0, 0.8333, 0.3595], ["N", 1.0, 0.3333, 0.3595], ["H", 0.3333, 1.0, 0.338], ["H", 0.1667, 0.1667, 0.338], ["H", 0.3333, 0.5, 0.338], ["H", 0.5, 0.8333, 0.338], ["H", 0.6667, 0.6667, 0.338], ["H", 0.6667, 0.1667, 0.338], ["H", 0.8333, 0.5, 0.338], ["H", 0.0, 0.8333, 0.338], ["H", 1.0, 0.3333, 0.338], ["Ga", 0.998, 0.498, 0.9979], ["Ga", 0.1674, 0.8315, 0.001], ["Ga", 0.0045, 0.0033, 0.0024], ["Ga", 0.1668, 0.3317, 0.9999], ["Ga", 0.3293, 0.6664, 0.9976], ["Ga", 0.3306, 0.1658, 0.0014], ["Ga", 0.4988, 0.4983, 0.9978], ["Ga", 0.6618, 0.8334, 0.0009], ["Ga", 0.4986, 0.9975, 0.0011], ["Ga", 0.6636, 0.3312, 0.0005], ["Ga", 0.8302, 0.6717, 0.0006], ["Ga", 0.835, 0.1664, 0.0001], ["N", 0.1624, 0.6623, 0.0132], ["N", 0.3306, 0.9977, 0.0147], ["N", 0.1672, 0.1679, 0.0152], ["N", 0.3338, 0.5011, 0.0117], ["N", 0.4944, 0.8291, 0.0137], ["N", 0.4989, 0.336, 0.0139], ["N", 0.6633, 0.6658, 0.013], ["N", 0.8334, 0.9987, 0.0134], ["N", 0.669, 0.1658, 0.0141], ["N", 0.8317, 0.5037, 0.0118], ["N", 0.9982, 0.8323, 0.0139], ["N", 0.0011, 0.3347, 0.0134], ["Ga", 0.1662, 0.6655, 0.0542], ["Ga", 0.333, 0.9998, 0.0552], ["Ga", 0.1674, 0.1674, 0.0556], ["Ga", 0.3338, 0.5006, 0.0536], ["Ga", 0.4981, 0.8323, 0.0547], ["Ga", 0.5002, 0.3345, 0.0547], ["Ga", 0.6658, 0.666, 0.0545], ["Ga", 0.8332, 0.0002, 0.0548], ["Ga", 0.6672, 0.1665, 0.0548], ["Ga", 0.8338, 0.5005, 0.054], ["Ga", 0.0001, 0.833, 0.0551], ["Ga", 0.0006, 0.334, 0.0544], ["N", 0.0, 0.5, 0.0683], ["N", 0.1667, 0.8333, 0.0683], ["N", 0.0, 0.0, 0.0683], ["N", 0.1667, 0.3333, 0.0683], ["N", 0.3333, 0.6667, 0.0683], ["N", 0.3333, 0.1667, 0.0683], ["N", 0.5, 0.5, 0.0683], ["N", 0.6667, 0.8333, 0.0683], ["N", 0.5, 0.0, 0.0683], ["N", 0.6667, 0.3333, 0.0683], ["N", 0.8333, 0.6667, 0.0683], ["N", 0.8333, 0.1667, 0.0683], ["Ga", 0.0, 0.5, 0.1097], ["Ga", 0.1667, 0.8333, 0.1097], ["Ga", 0.0, 0.0, 0.1097], ["Ga", 0.1667, 0.3333, 0.1097], ["Ga", 0.3333, 0.6667, 0.1097], ["Ga", 0.3333, 0.1667, 0.1097], ["Ga", 0.5, 0.5, 0.1097], ["Ga", 0.6667, 0.8333, 0.1097], ["Ga", 0.5, 0.0, 0.1097], ["Ga", 0.6667, 0.3333, 0.1097], ["Ga", 0.8333, 0.6667, 0.1097], ["Ga", 0.8333, 0.1667, 0.1097], ["N", 0.1667, 0.6667, 0.1232], ["N", 0.3333, 1.0, 0.1232], ["N", 0.1667, 0.1667, 0.1232], ["N", 0.3333, 0.5, 0.1232], ["N", 0.5, 0.8333, 0.1232], ["N", 0.5, 0.3333, 0.1232], ["N", 0.6667, 0.6667, 0.1232], ["N", 0.8333, 1.0, 0.1232], ["N", 0.6667, 0.1667, 0.1232], ["N", 0.8333, 0.5, 0.1232], ["N", 0.0, 0.8333, 0.1232], ["N", 1.0, 0.3333, 0.1232], ["Ga", 0.1667, 0.6667, 0.1645], ["Ga", 0.3333, 1.0, 0.1645], ["Ga", 0.1667, 0.1667, 0.1645], ["Ga", 0.3333, 0.5, 0.1645], ["Ga", 0.5, 0.8333, 0.1645], ["Ga", 0.5, 0.3333, 0.1645], ["Ga", 0.6667, 0.6667, 0.1645], ["Ga", 0.8333, 1.0, 0.1645], ["Ga", 0.6667, 0.1667, 0.1645], ["Ga", 0.8333, 0.5, 0.1645], ["Ga", 0.0, 0.8333, 0.1645], ["Ga", 1.0, 0.3333, 0.1645], ["N", 0.0, 0.5, 0.178], ["N", 0.1667, 0.8333, 0.178], ["N", 0.0, 0.0, 0.178], ["N", 0.1667, 0.3333, 0.178], ["N", 0.3333, 0.6667, 0.178], ["N", 0.3333, 0.1667, 0.178], ["N", 0.5, 0.5, 0.178], ["N", 0.6667, 0.8333, 0.178], ["N", 0.5, 0.0, 0.178], ["N", 0.6667, 0.3333, 0.178], ["N", 0.8333, 0.6667, 0.178], ["N", 0.8333, 0.1667, 0.178], ["Ga", 0.0, 0.5, 0.2193], ["Ga", 0.1667, 0.8333, 0.2193], ["Ga", 0.0, 0.0, 0.2193], ["Ga", 0.1667, 0.3333, 0.2193], ["Ga", 0.3333, 0.6667, 0.2193], ["Ga", 0.3333, 0.1667, 0.2193], ["Ga", 0.5, 0.5, 0.2193], ["Ga", 0.6667, 0.8333, 0.2193], ["Ga", 0.5, 0.0, 0.2193], ["Ga", 0.6667, 0.3333, 0.2193], ["Ga", 0.8333, 0.6667, 0.2193], ["Ga", 0.8333, 0.1667, 0.2193], ["N", 0.1667, 0.6667, 0.2328], ["N", 0.3333, 1.0, 0.2328], ["N", 0.1667, 0.1667, 0.2328], ["N", 0.3333, 0.5, 0.2328], ["N", 0.5, 0.8333, 0.2328], ["N", 0.5, 0.3333, 0.2328], ["N", 0.6667, 0.6667, 0.2328], ["N", 0.8333, 1.0, 0.2328], ["N", 0.6667, 0.1667, 0.2328], ["N", 0.8333, 0.5, 0.2328], ["N", 0.0, 0.8333, 0.2328], ["N", 1.0, 0.3333, 0.2328], ["H", 0.3333, 1.0, 0.2544], ["H", 0.1667, 0.1667, 0.2544], ["H", 0.3333, 0.5, 0.2544], ["H", 0.5, 0.8333, 0.2544], ["H", 0.6667, 0.6667, 0.2544], ["H", 0.6667, 0.1667, 0.2544], ["H", 0.8333, 0.5, 0.2544], ["H", 0.0, 0.8333, 0.2544], ["H", 1.0, 0.3333, 0.2544], ["Ge", 0.3072, 0.0042, 0.713], ["O", 0.2919, 0.9872, 0.6765], ["Ge", 0.4303, 0.9879, 0.897], ["N", 0.7371, 0.176, 0.8295], ["O", 0.4952, 0.2028, 0.8222], ["O", 0.5735, 0.3812, 0.7285], ["Ge", 0.8381, 0.8048, 0.712], ["Ge", 0.1573, 0.7419, 0.8738], ["O", 0.487, 0.101, 0.7203], ["O", 0.0364, 0.0077, 0.9629], ["O", 0.483, 0.6514, 0.8625], ["O", 0.1756, 0.3233, 0.7318], ["O", 0.4804, 0.8365, 0.7482], ["O", 0.5778, 0.0508, 0.8756], ["O", 0.6841, 0.7793, 0.7691], ["Ge", 0.8513, 0.5899, 0.8513], ["O", 0.9262, 0.8329, 0.8061], ["O", 0.8963, 0.3458, 0.674], ["Ge", 0.3762, 0.4948, 0.6515], ["O", 0.0245, 0.3531, 0.8258], ["O", 0.8696, 0.1727, 0.9613], ["Ge", 0.3396, 0.8552, 0.76], ["O", 0.2416, 0.7416, 0.7881], ["O", 0.1205, 0.844, 0.6314], ["O", 0.3353, 0.5822, 0.8111], ["O", 0.7141, 0.9079, 0.8555], ["O", 0.4144, 0.5673, 0.7342], ["Ge", 0.5124, 0.7991, 0.6521], ["Ta", 0.4937, 0.2136, 0.752], ["Ge", 0.898, 0.3189, 0.9403], ["O", 0.671, 0.2647, 0.7673], ["Ge", 0.6623, 0.2893, 0.8369], ["O", 0.6135, 0.3153, 0.8708], ["N", 0.7193, 0.3739, 0.6285], ["Ta", 0.046, 0.1643, 0.935], ["Ge", 0.0622, 0.8902, 0.8313], ["O", 0.2505, 0.3797, 0.8553], ["O", 0.8319, 0.664, 0.6319], ["Ge", 0.9891, 0.758, 0.6558], ["O", 0.6531, 0.7146, 0.9106], ["O", 0.486, 0.0027, 0.9631], ["O", 0.3773, 0.6668, 0.6293], ["Ge", 0.6258, 0.9989, 0.845], ["Ta", 0.8777, 0.9203, 0.7776], ["O", 0.807, 0.1609, 0.6294], ["N", 0.6746, 0.8599, 0.6322], ["O", 0.7724, 0.4625, 0.8245], ["O", 0.2355, 0.8409, 0.73], ["O", 0.4779, 0.6471, 0.6723], ["O", 0.0124, 0.6415, 0.677], ["O", 0.8702, 0.9894, 0.9218], ["O", 0.3994, 0.2875, 0.7735], ["O", 0.8392, 0.746, 0.9572], ["Ge", 0.0227, 0.852, 0.9475], ["O", 0.1658, 0.1423, 0.909], ["O", 0.4533, 0.4302, 0.8973], ["O", 0.4635, 0.1375, 0.9154], ["O", 0.0191, 0.8532, 0.9108], ["Ge", 0.7379, 0.4836, 0.7153], ["O", 0.3375, 0.3878, 0.6824], ["O", 0.9823, 0.0356, 0.6301], ["Ge", 0.485, 0.152, 0.952], ["O", 0.5307, 0.4984, 0.6313], ["Ge", 0.7311, 0.3889, 0.8985], ["Ge", 0.2046, 0.4146, 0.8219], ["O", 0.514, 0.528, 0.9589], ["O", 0.7617, 0.2719, 0.9165], ["O", 0.6388, 0.302, 0.9627], ["Ge", 0.6838, 0.4987, 0.6447], ["O", 0.1592, 0.2897, 0.9623], ["O", 0.243, 0.6751, 0.8528], ["N", 0.0284, 0.7284, 0.8476], ["O", 0.0522, 0.9965, 0.8581], ["N", 0.2628, 0.9361, 0.8794], ["N", 0.4664, 0.9111, 0.8233], ["O", 0.9314, 0.9246, 0.7385], ["O", 0.6416, 0.8397, 0.9627], ["O", 0.5998, 0.1706, 0.6694], ["O", 0.3413, 0.1639, 0.9633], ["O", 0.1859, 0.5247, 0.6894], ["O", 0.837, 0.0583, 0.6795], ["Ge", 0.689, 0.9805, 0.7019], ["O", 0.8475, 0.0509, 0.7974], ["Ge", 0.7564, 0.2656, 0.651], ["O", 0.5343, 0.915, 0.681], ["O", 0.8819, 0.5088, 0.88], ["Ge", 0.5622, 0.5195, 0.9254], ["Ge", 0.557, 0.7346, 0.7413], ["O", 0.066, 0.5179, 0.631], ["Ge", 0.1391, 0.9967, 0.8893], ["N", 0.6772, 0.8146, 0.7114], ["Ge", 0.0491, 0.5075, 0.6676], ["Ge", 0.4338, 0.0672, 0.6527], ["Ge", 0.7546, 0.8381, 0.9389], ["Ge", 0.3257, 0.7302, 0.8194], ["O", 0.9314, 0.8424, 0.6794], ["O", 0.0114, 0.2948, 0.9168], ["O", 0.4015, 0.172, 0.6302], ["O", 0.1352, 0.8084, 0.9624], ["Ge", 0.6584, 0.7446, 0.871], ["O", 0.7076, 0.5156, 0.6802], ["O", 0.748, 0.6672, 0.858], ["O", 0.0771, 0.0647, 0.7761], ["O", 0.9251, 0.2972, 0.7713], ["O", 0.1353, 0.6655, 0.9074], ["O", 0.2893, 0.6556, 0.9602], ["Ta", 0.2161, 0.2284, 0.7607], ["Ge", 0.2843, 0.4611, 0.7089], ["Ge", 0.4004, 0.0299, 0.8106], ["O", 0.2264, 0.9822, 0.8171], ["O", 0.7045, 0.4969, 0.9214], ["Ge", 0.8857, 0.2244, 0.8057], ["O", 0.2396, 0.3734, 0.6306], ["N", 0.4074, 0.0287, 0.7732], ["Ge", 0.3586, 0.4993, 0.8804], ["O", 0.4247, 0.8386, 0.9114], ["O", 0.7471, 0.1051, 0.7292], ["O", 0.8457, 0.4127, 0.7235], ["O", 0.8168, 0.6531, 0.7283], ["O", 0.2959, 0.5407, 0.9099], ["Ge", 0.8292, 0.0131, 0.6443], ["O", 0.2751, 0.1268, 0.7314], ["Ge", 0.2851, 0.6808, 0.9249], ["O", 0.9644, 0.4709, 0.9594], ["O", 0.202, 0.3228, 0.7924], ["O", 0.4566, 0.9478, 0.6307], ["Ge", 0.8002, 0.2674, 0.7455]]}, "structure_after_r2scan": {"lattice_angstrom": [[9.567, 5.524, 0.0], [-9.567, 5.524, 0.0], [0.0, 0.0, 47.368]], "sites_fractional": [["Ga", 0.0075, 0.5017, 0.594], ["Ga", 0.1623, 0.8335, 0.5937], ["Ga", 0.0011, 0.0061, 0.5926], ["Ga", 0.1779, 0.3406, 0.5944], ["Ga", 0.337, 0.6737, 0.5928], ["Ga", 0.3398, 0.1669, 0.5946], ["Ga", 0.5034, 0.4992, 0.5906], ["Ga", 0.6654, 0.8344, 0.5923], ["Ga", 0.4963, 0.9973, 0.5915], ["Ga", 0.673, 0.3355, 0.5901], ["Ga", 0.8386, 0.6703, 0.5909], ["Ga", 0.8328, 0.1676, 0.5897], ["N", 0.1686, 0.6706, 0.5795], ["N", 0.329, 0.9979, 0.5791], ["N", 0.1734, 0.1707, 0.5805], ["N", 0.3401, 0.5069, 0.5788], ["N", 0.5025, 0.8359, 0.5777], ["N", 0.5035, 0.3337, 0.5784], ["N", 0.6697, 0.6677, 0.5792], ["N", 0.8327, 0.0008, 0.578], ["N", 0.665, 0.1657, 0.5779], ["N", 0.8431, 0.5059, 0.5782], ["N", 0.9996, 0.8385, 0.5788], ["N", 0.0057, 0.3337, 0.5798], ["Ga", 0.167, 0.6676, 0.5382], ["Ga", 0.3321, 0.9996, 0.538], ["Ga", 0.1681, 0.1676, 0.5386], ["Ga", 0.3338, 0.5011, 0.5377], ["Ga", 0.5001, 0.8335, 0.5373], ["Ga", 0.4996, 0.3325, 0.5373], ["Ga", 0.6671, 0.6671, 0.5375], ["Ga", 0.8332, 0.9995, 0.5372], ["Ga", 0.6657, 0.1659, 0.5369], ["Ga", 0.8357, 0.5013, 0.5373], ["Ga", 0.0005, 0.8345, 0.5376], ["Ga", 0.0018, 0.3342, 0.538], ["N", 0.0, 0.5, 0.524], ["N", 0.1667, 0.8333, 0.524], ["N", 0.0, 0.0, 0.524], ["N", 0.1667, 0.3333, 0.524], ["N", 0.3333, 0.6667, 0.524], ["N", 0.3333, 0.1667, 0.524], ["N", 0.5, 0.5, 0.524], ["N", 0.6667, 0.8333, 0.524], ["N", 0.5, 0.0, 0.524], ["N", 0.6667, 0.3333, 0.524], ["N", 0.8333, 0.6667, 0.524], ["N", 0.8333, 0.1667, 0.524], ["Ga", 0.0, 0.5, 0.4827], ["Ga", 0.1667, 0.8333, 0.4827], ["Ga", 0.0, 0.0, 0.4827], ["Ga", 0.1667, 0.3333, 0.4827], ["Ga", 0.3333, 0.6667, 0.4827], ["Ga", 0.3333, 0.1667, 0.4827], ["Ga", 0.5, 0.5, 0.4827], ["Ga", 0.6667, 0.8333, 0.4827], ["Ga", 0.5, 0.0, 0.4827], ["Ga", 0.6667, 0.3333, 0.4827], ["Ga", 0.8333, 0.6667, 0.4827], ["Ga", 0.8333, 0.1667, 0.4827], ["N", 0.1667, 0.6667, 0.4692], ["N", 0.3333, 1.0, 0.4692], ["N", 0.1667, 0.1667, 0.4692], ["N", 0.3333, 0.5, 0.4692], ["N", 0.5, 0.8333, 0.4692], ["N", 0.5, 0.3333, 0.4692], ["N", 0.6667, 0.6667, 0.4692], ["N", 0.8333, 1.0, 0.4692], ["N", 0.6667, 0.1667, 0.4692], ["N", 0.8333, 0.5, 0.4692], ["N", 0.0, 0.8333, 0.4692], ["N", 1.0, 0.3333, 0.4692], ["Ga", 0.1667, 0.6667, 0.4278], ["Ga", 0.3333, 1.0, 0.4278], ["Ga", 0.1667, 0.1667, 0.4278], ["Ga", 0.3333, 0.5, 0.4278], ["Ga", 0.5, 0.8333, 0.4278], ["Ga", 0.5, 0.3333, 0.4278], ["Ga", 0.6667, 0.6667, 0.4278], ["Ga", 0.8333, 1.0, 0.4278], ["Ga", 0.6667, 0.1667, 0.4278], ["Ga", 0.8333, 0.5, 0.4278], ["Ga", 0.0, 0.8333, 0.4278], ["Ga", 1.0, 0.3333, 0.4278], ["N", 0.0, 0.5, 0.4143], ["N", 0.1667, 0.8333, 0.4143], ["N", 0.0, 0.0, 0.4143], ["N", 0.1667, 0.3333, 0.4143], ["N", 0.3333, 0.6667, 0.4143], ["N", 0.3333, 0.1667, 0.4143], ["N", 0.5, 0.5, 0.4143], ["N", 0.6667, 0.8333, 0.4143], ["N", 0.5, 0.0, 0.4143], ["N", 0.6667, 0.3333, 0.4143], ["N", 0.8333, 0.6667, 0.4143], ["N", 0.8333, 0.1667, 0.4143], ["Ga", 0.0, 0.5, 0.373], ["Ga", 0.1667, 0.8333, 0.373], ["Ga", 0.0, 0.0, 0.373], ["Ga", 0.1667, 0.3333, 0.373], ["Ga", 0.3333, 0.6667, 0.373], ["Ga", 0.3333, 0.1667, 0.373], ["Ga", 0.5, 0.5, 0.373], ["Ga", 0.6667, 0.8333, 0.373], ["Ga", 0.5, 0.0, 0.373], ["Ga", 0.6667, 0.3333, 0.373], ["Ga", 0.8333, 0.6667, 0.373], ["Ga", 0.8333, 0.1667, 0.373], ["N", 0.1667, 0.6667, 0.3595], ["N", 0.3333, 1.0, 0.3595], ["N", 0.1667, 0.1667, 0.3595], ["N", 0.3333, 0.5, 0.3595], ["N", 0.5, 0.8333, 0.3595], ["N", 0.5, 0.3333, 0.3595], ["N", 0.6667, 0.6667, 0.3595], ["N", 0.8333, 1.0, 0.3595], ["N", 0.6667, 0.1667, 0.3595], ["N", 0.8333, 0.5, 0.3595], ["N", 0.0, 0.8333, 0.3595], ["N", 1.0, 0.3333, 0.3595], ["H", 0.3333, 1.0, 0.338], ["H", 0.1667, 0.1667, 0.338], ["H", 0.3333, 0.5, 0.338], ["H", 0.5, 0.8333, 0.338], ["H", 0.6667, 0.6667, 0.338], ["H", 0.6667, 0.1667, 0.338], ["H", 0.8333, 0.5, 0.338], ["H", 0.0, 0.8333, 0.338], ["H", 1.0, 0.3333, 0.338], ["Ga", 0.9966, 0.4957, 0.9976], ["Ga", 0.1664, 0.8302, 0.001], ["Ga", 0.0033, 0.0015, 0.0024], ["Ga", 0.1656, 0.3297, 0.9996], ["Ga", 0.3273, 0.6643, 0.9978], ["Ga", 0.33, 0.1643, 0.0012], ["Ga", 0.4983, 0.4975, 0.9981], ["Ga", 0.6609, 0.832, 0.0009], ["Ga", 0.4976, 0.9956, 0.0015], ["Ga", 0.6619, 0.3286, 0.0002], ["Ga", 0.8291, 0.6697, 0.0006], ["Ga", 0.834, 0.1647, 0.0004], ["N", 0.1608, 0.6609, 0.0132], ["N", 0.3297, 0.9964, 0.0148], ["N", 0.1666, 0.1664, 0.0151], ["N", 0.3326, 0.4992, 0.0117], ["N", 0.4932, 0.827, 0.0138], ["N", 0.4981, 0.3345, 0.0138], ["N", 0.6628, 0.6649, 0.0131], ["N", 0.8326, 0.997, 0.0135], ["N", 0.6682, 0.1642, 0.0142], ["N", 0.8304, 0.5014, 0.0116], ["N", 0.9973, 0.8309, 0.0139], ["N", 0.0006, 0.3334, 0.0133], ["Ga", 0.1659, 0.6653, 0.0543], ["Ga", 0.3328, 0.9996, 0.0552], ["Ga", 0.1674, 0.1674, 0.0555], ["Ga", 0.3334, 0.5002, 0.0537], ["Ga", 0.4981, 0.832, 0.0547], ["Ga", 0.4998, 0.3341, 0.0546], ["Ga", 0.6657, 0.6658, 0.0546], ["Ga", 0.8331, 0.0, 0.0549], ["Ga", 0.6671, 0.1663, 0.0549], ["Ga", 0.8335, 0.5002, 0.054], ["Ga", 0.9999, 0.8328, 0.0552], ["Ga", 0.0006, 0.3339, 0.0544], ["N", 0.0, 0.5, 0.0683], ["N", 0.1667, 0.8333, 0.0683], ["N", 0.0, 0.0, 0.0683], ["N", 0.1667, 0.3333, 0.0683], ["N", 0.3333, 0.6667, 0.0683], ["N", 0.3333, 0.1667, 0.0683], ["N", 0.5, 0.5, 0.0683], ["N", 0.6667, 0.8333, 0.0683], ["N", 0.5, 0.0, 0.0683], ["N", 0.6667, 0.3333, 0.0683], ["N", 0.8333, 0.6667, 0.0683], ["N", 0.8333, 0.1667, 0.0683], ["Ga", 0.0, 0.5, 0.1097], ["Ga", 0.1667, 0.8333, 0.1097], ["Ga", 0.0, 0.0, 0.1097], ["Ga", 0.1667, 0.3333, 0.1097], ["Ga", 0.3333, 0.6667, 0.1097], ["Ga", 0.3333, 0.1667, 0.1097], ["Ga", 0.5, 0.5, 0.1097], ["Ga", 0.6667, 0.8333, 0.1097], ["Ga", 0.5, 0.0, 0.1097], ["Ga", 0.6667, 0.3333, 0.1097], ["Ga", 0.8333, 0.6667, 0.1097], ["Ga", 0.8333, 0.1667, 0.1097], ["N", 0.1667, 0.6667, 0.1232], ["N", 0.3333, 1.0, 0.1232], ["N", 0.1667, 0.1667, 0.1232], ["N", 0.3333, 0.5, 0.1232], ["N", 0.5, 0.8333, 0.1232], ["N", 0.5, 0.3333, 0.1232], ["N", 0.6667, 0.6667, 0.1232], ["N", 0.8333, 1.0, 0.1232], ["N", 0.6667, 0.1667, 0.1232], ["N", 0.8333, 0.5, 0.1232], ["N", 0.0, 0.8333, 0.1232], ["N", 1.0, 0.3333, 0.1232], ["Ga", 0.1667, 0.6667, 0.1645], ["Ga", 0.3333, 1.0, 0.1645], ["Ga", 0.1667, 0.1667, 0.1645], ["Ga", 0.3333, 0.5, 0.1645], ["Ga", 0.5, 0.8333, 0.1645], ["Ga", 0.5, 0.3333, 0.1645], ["Ga", 0.6667, 0.6667, 0.1645], ["Ga", 0.8333, 1.0, 0.1645], ["Ga", 0.6667, 0.1667, 0.1645], ["Ga", 0.8333, 0.5, 0.1645], ["Ga", 0.0, 0.8333, 0.1645], ["Ga", 1.0, 0.3333, 0.1645], ["N", 0.0, 0.5, 0.178], ["N", 0.1667, 0.8333, 0.178], ["N", 0.0, 0.0, 0.178], ["N", 0.1667, 0.3333, 0.178], ["N", 0.3333, 0.6667, 0.178], ["N", 0.3333, 0.1667, 0.178], ["N", 0.5, 0.5, 0.178], ["N", 0.6667, 0.8333, 0.178], ["N", 0.5, 0.0, 0.178], ["N", 0.6667, 0.3333, 0.178], ["N", 0.8333, 0.6667, 0.178], ["N", 0.8333, 0.1667, 0.178], ["Ga", 0.0, 0.5, 0.2193], ["Ga", 0.1667, 0.8333, 0.2193], ["Ga", 0.0, 0.0, 0.2193], ["Ga", 0.1667, 0.3333, 0.2193], ["Ga", 0.3333, 0.6667, 0.2193], ["Ga", 0.3333, 0.1667, 0.2193], ["Ga", 0.5, 0.5, 0.2193], ["Ga", 0.6667, 0.8333, 0.2193], ["Ga", 0.5, 0.0, 0.2193], ["Ga", 0.6667, 0.3333, 0.2193], ["Ga", 0.8333, 0.6667, 0.2193], ["Ga", 0.8333, 0.1667, 0.2193], ["N", 0.1667, 0.6667, 0.2328], ["N", 0.3333, 1.0, 0.2328], ["N", 0.1667, 0.1667, 0.2328], ["N", 0.3333, 0.5, 0.2328], ["N", 0.5, 0.8333, 0.2328], ["N", 0.5, 0.3333, 0.2328], ["N", 0.6667, 0.6667, 0.2328], ["N", 0.8333, 1.0, 0.2328], ["N", 0.6667, 0.1667, 0.2328], ["N", 0.8333, 0.5, 0.2328], ["N", 0.0, 0.8333, 0.2328], ["N", 1.0, 0.3333, 0.2328], ["H", 0.3333, 1.0, 0.2544], ["H", 0.1667, 0.1667, 0.2544], ["H", 0.3333, 0.5, 0.2544], ["H", 0.5, 0.8333, 0.2544], ["H", 0.6667, 0.6667, 0.2544], ["H", 0.6667, 0.1667, 0.2544], ["H", 0.8333, 0.5, 0.2544], ["H", 0.0, 0.8333, 0.2544], ["H", 1.0, 0.3333, 0.2544], ["Ge", 0.3015, 0.9903, 0.7129], ["O", 0.2906, 0.9832, 0.6763], ["Ge", 0.4224, 0.9732, 0.8969], ["N", 0.7248, 0.1554, 0.8293], ["O", 0.4823, 0.1808, 0.8228], ["O", 0.5685, 0.3679, 0.7304], ["Ge", 0.8331, 0.7872, 0.7121], ["Ge", 0.1449, 0.7277, 0.874], ["O", 0.4804, 0.086, 0.721], ["O", 0.0334, 0.0033, 0.9629], ["O", 0.4694, 0.6437, 0.8642], ["O", 0.165, 0.3027, 0.7329], ["O", 0.4737, 0.818, 0.7467], ["O", 0.5721, 0.0309, 0.8763], ["O", 0.6734, 0.7572, 0.7687], ["Ge", 0.8369, 0.5709, 0.8514], ["O", 0.9117, 0.8122, 0.8069], ["O", 0.8933, 0.3329, 0.6743], ["Ge", 0.3779, 0.4577, 0.6537], ["O", 0.0116, 0.3305, 0.8262], ["O", 0.8646, 0.1652, 0.9617], ["Ge", 0.3339, 0.8367, 0.7593], ["O", 0.2364, 0.7197, 0.7869], ["O", 0.12, 0.8345, 0.6317], ["O", 0.3238, 0.5612, 0.8124], ["O", 0.7077, 0.89, 0.8548], ["O", 0.4059, 0.5464, 0.7342], ["Ge", 0.503, 0.7792, 0.6521], ["Ta", 0.4856, 0.1958, 0.7527], ["Ge", 0.892, 0.3094, 0.9403], ["O", 0.6626, 0.244, 0.768], ["Ge", 0.651, 0.2694, 0.837], ["O", 0.6014, 0.294, 0.8708], ["N", 0.7186, 0.3617, 0.6287], ["Ta", 0.0443, 0.1581, 0.9345], ["Ge", 0.0511, 0.8748, 0.8313], ["O", 0.2399, 0.364, 0.8564], ["O", 0.832, 0.6542, 0.6325], ["Ge", 0.9907, 0.7478, 0.6562], ["O", 0.6503, 0.7047, 0.9106], ["O", 0.4813, 0.9938, 0.9635], ["O", 0.3553, 0.6909, 0.6308], ["Ge", 0.6159, 0.979, 0.8452], ["Ta", 0.8659, 0.8995, 0.7778], ["O", 0.8025, 0.1482, 0.6297], ["N", 0.6669, 0.845, 0.6324], ["O", 0.7611, 0.4426, 0.8245], ["O", 0.231, 0.8258, 0.7293], ["O", 0.4653, 0.6214, 0.6702], ["O", 0.0103, 0.6265, 0.6766], ["O", 0.8673, 0.9826, 0.9217], ["O", 0.3864, 0.2628, 0.7746], ["O", 0.8364, 0.7411, 0.9571], ["Ge", 0.0195, 0.8476, 0.9472], ["O", 0.1637, 0.1349, 0.9085], ["O", 0.445, 0.4216, 0.8977], ["O", 0.4573, 0.1239, 0.9153], ["O", 0.0152, 0.8469, 0.9106], ["Ge", 0.7314, 0.4663, 0.716], ["O", 0.3329, 0.3603, 0.685], ["O", 0.9757, 0.0215, 0.6306], ["Ge", 0.4807, 0.1424, 0.9518], ["O", 0.5325, 0.4846, 0.6318], ["Ge", 0.7195, 0.3707, 0.8984], ["Ge", 0.1921, 0.3939, 0.8228], ["O", 0.5146, 0.5228, 0.9591], ["O", 0.7537, 0.2569, 0.9168], ["O", 0.6349, 0.2918, 0.9627], ["Ge", 0.6879, 0.4878, 0.6453], ["O", 0.155, 0.2836, 0.9621], ["O", 0.2225, 0.6555, 0.852], ["N", 0.0108, 0.716, 0.8496], ["O", 0.051, 0.9902, 0.8573], ["N", 0.2555, 0.9225, 0.8793], ["N", 0.4547, 0.8899, 0.8242], ["O", 0.9223, 0.9086, 0.7387], ["O", 0.639, 0.8342, 0.9627], ["O", 0.5961, 0.1684, 0.671], ["O", 0.3382, 0.1568, 0.9631], ["O", 0.1777, 0.5019, 0.6901], ["O", 0.8286, 0.0419, 0.6797], ["Ge", 0.6799, 0.9599, 0.7018], ["O", 0.8339, 0.0295, 0.7973], ["Ge", 0.7518, 0.2515, 0.6516], ["O", 0.5258, 0.8953, 0.6808], ["O", 0.8696, 0.4897, 0.8798], ["Ge", 0.5573, 0.5103, 0.9254], ["Ge", 0.549, 0.7142, 0.7407], ["O", 0.0596, 0.4983, 0.6306], ["Ge", 0.136, 0.9886, 0.8887], ["N", 0.6694, 0.7931, 0.7107], ["Ge", 0.0473, 0.4925, 0.6671], ["Ge", 0.4318, 0.074, 0.6525], ["Ge", 0.7506, 0.8314, 0.9387], ["Ge", 0.3134, 0.7102, 0.8195], ["O", 0.932, 0.8291, 0.6803], ["O", 0.0057, 0.2863, 0.9167], ["O", 0.3865, 0.1771, 0.6322], ["O", 0.1322, 0.8051, 0.9625], ["Ge", 0.6468, 0.7271, 0.8709], ["O", 0.6955, 0.4991, 0.6811], ["O", 0.7201, 0.6335, 0.8579], ["O", 0.0659, 0.0424, 0.7776], ["O", 0.9154, 0.2758, 0.7712], ["O", 0.1231, 0.6523, 0.9076], ["O", 0.2772, 0.6422, 0.9607], ["Ta", 0.2042, 0.2058, 0.7617], ["Ge", 0.2731, 0.4385, 0.7098], ["Ge", 0.3906, 0.0085, 0.8108], ["O", 0.2134, 0.9505, 0.8162], ["O", 0.6946, 0.4805, 0.9211], ["Ge", 0.8732, 0.2034, 0.8057], ["O", 0.2404, 0.3669, 0.6311], ["N", 0.4017, 0.0089, 0.7734], ["Ge", 0.3465, 0.4874, 0.8812], ["O", 0.4132, 0.8244, 0.9123], ["O", 0.7361, 0.0834, 0.7294], ["O", 0.8366, 0.3923, 0.7238], ["O", 0.8158, 0.637, 0.7285], ["O", 0.2819, 0.5262, 0.9107], ["Ge", 0.8217, 0.9988, 0.6444], ["O", 0.2657, 0.1078, 0.7322], ["Ge", 0.2722, 0.6674, 0.9254], ["O", 0.9589, 0.462, 0.9594], ["O", 0.1914, 0.3014, 0.7935], ["O", 0.4716, 0.9739, 0.6298], ["Ge", 0.7898, 0.246, 0.7455]]}, "definitions": "The barrier for holes is the channel's valence edge less the insulator's, and that for electrons is the insulator's conduction edge less the channel's. By our own rule, the glass's valence edge passes over one filled level for every 20 anions, which in oxides usually puts it 0.2 to 0.7 eV under the highest, and with nitrogen can put it further. Its conduction edge passes over up to as many empty levels that are spread over fewer than ten atoms.", "notes_on_the_results": {"known_limit": "Against 12 measured cases on GaN and SiC, ten of this method's conduction edges were within about 0.8 eV, as often high as low. MgO's was about 3 eV too low, and that of an oxide of Al and Ti 1.5 eV too high. So a change in the barrier for electrons between insulators was no better than predicting none. "}, "run_times": ["r²SCAN and HSE06 on the channel's crystal (4 atoms): 11 s on 16 vCPUs (Intel Xeon).", "melt, quench and vibrations of the glass with PET-MAD, 6 runs (115 atoms): 1,172 to 1,412 s each on 4 vCPUs (Intel Xeon).", "r²SCAN relaxation of the glass in the DFT code, 6 runs (115 atoms): 197 to 1,191 s each on 16 vCPUs (AMD EPYC, Intel Xeon).", "levels of the glass in the DFT code, once with HSE06 and twice with dielectric-dependent PBE0, 6 runs (115 atoms): 576 to 759 s each on 16 vCPUs (Intel Xeon).", "melt and quench of the insulator on the channel with PET-MAD, 10 runs (295 atoms): 1,053 to 1,930 s each on 16 vCPUs (AMD EPYC, Intel Xeon).", "r²SCAN relaxation of the stack in the DFT code, 10 runs (385 atoms): 405 to 1,532 s each on 16 vCPUs (AMD EPYC, Intel Xeon)."]}